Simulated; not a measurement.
{"formula": "SrSc(PO4)2", "space_group": "C2/m", "property": "magnetic ground state among collinear orders", "method": {"name": "r²SCAN", "program": "dft", "known_error": "On insulators without a U in our tests, it told rightly whether a magnet has a net moment or is an antiferromagnet in 124 of 135, missed measured ordered moments by 0.4 μB on average, and gave an order to 9 of 22 that really have none. Its competing phases and elements may have used any of our builds. Put on one zero, their energies agreed within 0.13 meV per atom in nine of ten, but about one magnetic run in fifty ended in another state."}, "notes": ["The moments are spins alone, and a site's is that within a sphere whose radius is about 0.4 of its atom's shortest bond.", "A label such as O2 counts that element's sites, in the structure's order.", "Where the moments lie on non-metals, the gap in r²SCAN can be far narrower than a hybrid functional's."], "caution": "Some of these results are doubtful; see the notes after them.", "values": {"magnetic_order": "ferromagnetic", "kind_of_order_is_decided_in_this_method": false, "net_moment_μB_per_formula_unit": 1.0, "magnetisation_T": 0.07, "site_moments_μB": {"O2": 0.35, "O1": 0.05}, "list_of_orders_from_another_structure_or_filling": [{"order": "parallel spins (0.2 μB on O)", "energy_meV_per_magnetic_atom": 0}, {"order": "spins opposed in none of the O–O pairs at 3.04 Å, none at 6.06 Å and all at 7.01 Å (0.2 μB on O)", "energy_meV_per_magnetic_atom": 7.0}, {"order": "spins opposed in 1/3 of the O–O pairs at 3.04 Å, 2/3 at 6.06 Å and none at 7.01 Å (0.2 μB on O)", "energy_meV_per_magnetic_atom": 15.5}, {"order": "parallel spins on O with the smaller O opposed (0.2 μB on only half of the O)", "energy_meV_per_magnetic_atom": 16.1}]}, "structure": {"cell": {"a": 9.138, "b": 5.258, "c": 6.921, "beta": 95.52}, "sites": [["Sr", "2a", 0, 0, 0], ["Sc", "2c", 0, 0, 0.5], ["P", "4i", 0.3428, 0, 0.7553], ["O", "4i", 0.1751, 0, 0.7205], ["O", "4i", 0.3744, 0, 0.9829], ["O", "8j", 0.0914, 0.2592, 0.3222]], "relaxed_in": "r²SCAN", "starting_structure": "a calculated one from the Alexandria database"}, "ground_state": {"method": "r²SCAN", "program": "dft", "energy_above_hull_meV_per_atom": 105}, "notes_on_the_results": {"notes": ["By their coarse meshes of k-points, the list's energies can be several meV off.", "The runs in the list of orders had another structure, spin state or filling of the orbitals than the ground state, so their energies don't measure the coupling of its spins.", "The crystal's relaxation began in space group P-3m1 with 12 atoms in the primitive cell, and didn't keep that symmetry.", "The magnetic order is undecided, since the lowest states are too close to rank with confidence. One of them has opposed spins and no net moment, and the values are for another.", "This is the lowest state found from ten collinear starts. The list's distances and energies, per magnetic atom, are from rougher runs with fewer k-points, on the structure to which parallel spins first relaxed. With the two compared states relaxed and with the full k-points, the best other state (spins opposed in 2/3 of the pairs at 3.04 Å, none at 6.06 Å and all at 7.01 Å) lies 0.1 meV per magnetic atom higher. The gap depends on the order: in r²SCAN and on the same k-points, another state, with opposed spins and no net moment, has a gap that is 0.18 eV wider. The list leaves out further states, from +18.9 up. The atoms that count as magnetic here are 1/4 of the O.", "Parallel spins gain 121 meV per magnetic atom by a distortion that changes the crystal's symmetry, to which an opposed order led, and the comparison allows for that."]}}